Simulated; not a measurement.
{"formula": "In3SnBr5", "space_group": "P2_12_12_1", "property": "Mössbauer parameters", "of": {"nucleus": "119Sn"}, "method": {"name": "r²SCAN+rVV10", "program": "dft", "known_error": "In our tests its isomer shifts missed 27 measured ones by 0.12 mm/s on average, and its splittings were typically a quarter off, and too large for tin(II)."}, "notes": ["The parameters are for atoms at rest. Velocities are for the γ ray of 23.87 keV. The splitting has the sign of eQVzz, for the excited level's tabulated quadrupole moment Q of −132 mb (Stone, IAEA, INDC(NDS)-0833, 2021).", "The isomer shift is against CaSnO₃ or SnO₂, from the density at the nucleus by a straight line that is fitted to the measured shifts of 27 sites. How well it ranks similar crystals hasn't been tested.", "Spin–orbit coupling is left out, which can move the gradients at and beside In and Sn. In our tests it moved some heavy elements' by next to nothing, and Bi's in Bi₂Se₃ by over half.", "The remaining notes are on the crystal's structure and ground state.", "The gap of a halide in r²SCAN+rVV10 is typically 25 to 35% too narrow, by our tests."], "structure": {"cell": {"a": 8.304, "b": 8.991, "c": 15.176}, "sites": [["In", "4a", 0.0531, 0.1057, 0.2121], ["In", "4a", 0.0888, 0.1827, 0.5238], ["In", "4a", 0.2145, 0.6994, 0.4456], ["Sn", "4a", 0.0638, 0.5478, 0.7], ["Br", "4a", 0.0825, 0.8346, 0.6299], ["Br", "4a", 0.101, 0.005, 0.9801], ["Br", "4a", 0.1073, 0.4703, 0.1027], ["Br", "4a", 0.2315, 0.1774, 0.7311], ["Br", "4a", 0.2474, 0.3362, 0.3427]], "relaxed_in": "r²SCAN+rVV10", "starting_structure": "a calculated one from the Materials Cloud three-dimensional crystals database, as copied in the data set Massive Atomic Diversity"}, "values": {"sites": {"Sn": {"isomer_shift_mm_per_s": 3.96, "quadrupole_splitting_mm_per_s": 0.37, "Vzz_1e21_V_per_m2": -4.22, "asymmetry": 0.64, "Vzz_axis": "at 30° to its shortest bond (to Br)"}}}, "ground_state": {"method": "r²SCAN+rVV10", "program": "dft", "energy_above_hull_meV_per_atom": 15, "magnetic_order": "none"}, "notes_on_the_results": {"notes": ["By Löwdin's projections, Sn's valence shell holds 1.92 s and 1.48 p electrons, of which the p orbital along the axis of Vzz holds 0.52 electrons, and the two across it 0.48 each on average. These counts move charge from anions to cations, so they compare only between sites with like neighbours, and to about 0.03 electron. In our tests an imbalance of under 0.2 electron followed the gradient poorly. In a few test crystals an s electron was worth about +3.6 mm/s of shift, and a p electron −0.4."]}, "run_times": {"this_property": ["r²SCAN+rVV10 single point with electric field gradients (36 atoms, 36 k-points): 36 s on 16 vCPUs (AMD EPYC).", "r²SCAN+rVV10 single point (36 atoms, 36 k-points): 60 s on 16 vCPUs (AMD EPYC).", "Together these used 26 vCPU-minutes."]}}